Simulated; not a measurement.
{"formula": "Fr2CuScCl6", "space_group": "Fm-3m", "property": "band gap", "method": {"name": "HSE06, without phonons or spin–orbit coupling, but for the values that name the coupling", "program": "dft", "known_error": "In our tests on 80 compounds of Cu or Ag, HSE06 missed the measured gap by 0.35 eV on average, and was usually too narrow."}, "notes": ["The change that spin–orbit coupling makes to the gap is from HSE06 made self-consistent with it.", "The remaining notes are on the crystal's structure and ground state.", "Nearly all the compounds of Fr from which the hull is built are copies of like elements' compounds, so a missing competing phase is likelier than usual.", "r²SCAN binds monovalent Cu in halides too weakly against divalent Cu and the metal, by 0.3 to 0.5 eV for each Cu atom in our tests against measurement. So it makes the real CuCl, CuBr and CuI unstable, and halides with less Cu too stable."], "structure": {"cell": {"a": 10.168}, "sites": [["Fr", "8c", 0.25, 0.25, 0.25], ["Cu", "4a", 0, 0, 0], ["Sc", "4b", 0.5, 0.5, 0.5], ["Cl", "24e", 0.2528, 0, 0]], "relaxed_in": "r²SCAN+rVV10", "starting_structure": "a guess, made by putting other elements into another crystal's structure, with its cell estimated from like compounds, by learned potentials and a fit to DFT's volumes"}, "values": {"band_gap_eV": 3.77, "gap_type": "indirect", "valence_top_at": "L", "conduction_bottom_at": "Γ", "least_direct_gap_eV": 3.83, "least_direct_gap_at": "L", "band_gap_with_spin_orbit_eV": 3.75, "least_direct_gap_with_spin_orbit_eV": 3.81}, "ground_state": {"method": "r²SCAN+rVV10", "program": "dft", "energy_above_hull_meV_per_atom": 32, "band_gap_eV": 2.08, "band_gap_with_spin_orbit_eV": 2.06, "magnetic_order": "none"}, "run_times": {"this_property": ["HSE06 single point (10 atoms, 4×4×4 k-mesh): 14 s on 16 vCPUs (Intel Xeon).", "HSE06 single point with band energies (10 atoms, 16 k-points, bands at 1 k-point): 11 s on 16 vCPUs (Intel Xeon).", "HSE06+SOC single point with band energies (10 atoms, 16 k-points, bands at 1 k-point): 1.8 min on 32 vCPUs (AMD EPYC).", "Together these used 63 vCPU-minutes."]}}